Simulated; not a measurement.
{"material": "amorphous As₃₉Se₆₁", "nominal_atomic_percent": {"As": 39.0, "Se": 61.0}, "how_its_cells_were_made": "A learned potential (a NEP) cooled 6 melts of about 100 atoms (starting temperature 1200 K) at 0.7 K/ps, under 0.3 GPa, and another, PET-MAD, annealed them. VASP, in r²SCAN+rVV10 without spin, then relaxed each glass's atoms and volume at 0 K. The melts were cooled under a load, which was chosen to bring six trial glasses near their measured densities. So fast a quench leaves more disorder than a real glass has, and the composition may really crystallise or unmix.", "cell": "Number 4 of 6. One cell's values scatter about the glass's.", "atoms_in_the_cell": {"As": 40, "Se": 62}, "structure": {"method": "A learned potential's quench, last relaxed in r²SCAN+rVV10 by our DFT code.", "cubic_cell_side_angstrom": 14.321, "positions_angstrom": {"As": [[11.35, 0.98, 3.89], [0.66, 8.15, 7.19], [0.19, 14.13, 3.77], [12.01, 6.48, 6.53], [4.67, 10.4, 8.32], [10.65, 6.66, 13.75], [10.38, 10.4, 13.69], [8.48, 8.98, 10.68], [8.28, 12.19, 4.1], [13.46, 13.9, 7.27], [6.69, 5.43, 1.17], [13.19, 0.77, 11.96], [13.58, 8.45, 9.28], [12.15, 3.94, 10.86], [2.03, 7.23, 1.93], [9.09, 8.65, 3.88], [4.16, 2.47, 5.58], [13.54, 4.96, 1.22], [3.19, 8.78, 13.36], [6.03, 6.95, 8.76], [1.13, 4.18, 9.63], [3.75, 5.65, 11.24], [7.94, 0.64, 9.34], [9.71, 13.71, 1.02], [6.87, 13.92, 2.85], [12.98, 3.02, 6.42], [0.25, 11.22, 5.72], [3.16, 5.53, 5.83], [12.33, 11.67, 10.61], [10.97, 5.97, 3.08], [5.54, 11.62, 5.36], [1.44, 12.2, 9.25], [8.07, 9.6, 7.15], [4.32, 13.4, 0.45], [4.82, 13.78, 9.11], [8.68, 3.03, 12.33], [0.22, 1.84, 0.96], [8.12, 13.57, 11.43], [3.96, 9.95, 2.41], [5.15, 2.47, 1.69]], "Se": [[12.51, 12.44, 5.59], [10.03, 4.97, 1.03], [8.13, 1.35, 5.85], [1.39, 9.22, 0.55], [2.8, 10.3, 9.88], [2.51, 6.33, 9.29], [9.3, 2.43, 10.04], [12.78, 10.61, 8.52], [0.98, 0.49, 5.99], [4.72, 8.26, 7.22], [13.58, 9.05, 5.43], [6.13, 3.67, 4.75], [8.12, 10.15, 12.76], [2.28, 6.62, 12.94], [4.45, 1.34, 13.96], [1.11, 11.89, 3.55], [2.67, 14.26, 9.92], [8.97, 6.28, 4.39], [5.91, 9.82, 3.8], [1.91, 0.84, 2.4], [5.73, 1.59, 9.62], [6.53, 12.51, 0.9], [2.69, 8.45, 3.86], [13.03, 6.84, 14.1], [11.11, 8.35, 2.59], [12.1, 2.72, 12.95], [8.25, 7.31, 7.9], [4.78, 13.43, 4.0], [11.81, 9.66, 11.89], [5.39, 5.91, 4.93], [0.1, 6.35, 3.01], [4.08, 12.26, 12.69], [14.04, 1.79, 9.99], [8.95, 13.46, 6.04], [11.02, 4.31, 6.93], [10.14, 9.57, 5.91], [0.8, 0.44, 13.43], [8.72, 10.87, 9.14], [2.51, 3.72, 4.36], [6.06, 8.58, 10.59], [1.2, 3.96, 0.32], [3.4, 11.26, 6.41], [10.26, 12.09, 2.75], [3.79, 3.9, 7.49], [2.79, 3.45, 11.26], [6.58, 4.23, 11.91], [10.37, 5.52, 11.64], [11.61, 1.15, 6.98], [9.18, 2.03, 3.82], [12.89, 2.86, 3.98], [0.02, 5.87, 6.87], [7.07, 6.12, 13.16], [0.3, 12.05, 11.38], [5.85, 12.37, 11.07], [11.33, 1.14, 1.43], [7.78, 0.85, 13.08], [7.43, 3.16, 1.15], [10.99, 12.74, 13.52], [11.58, 7.28, 8.76], [4.93, 8.44, 0.8], [4.41, 4.66, 1.03], [14.0, 5.45, 11.07]]}}, "density": {"method": "The volume that VASP's r²SCAN+rVV10 gave after the learned potential's quench.", "known_error": "It was about 4% under the measured density in 32 chalcogenide glasses and films.", "g_per_cm3": 4.46}, "thermal_conductivity": {"method": "Calculated by the harmonic theory of Allen and Feldman, in r²SCAN+rVV10 without spin, by our plane-wave PAW DFT code. That relaxed the cell's atoms again at its volume, to 0.003 eV/Å, and found its force constants by perturbation theory, at 300 eV and Γ. They were interpolated to 4×4×4 wavevectors, with the long-ranged forces of the Born charges. A mode's diffusivity sums its couplings to the others by the heat flux, and we gave that sum's delta function a Gaussian's standard deviation of 0.38 meV, which is four spacings of the lower half of the modes. The modes have Bose–Einstein statistics, and the structure is frozen at every temperature. Anharmonicity, the long free paths of sound waves, any electrons' heat and a film's interfaces are left out.", "known_error": "It usually reads low, and it failed its check on changes. For about 35 chalcogenide glasses and films at room temperature, it gave a median of about 0.75 of the measured value, and 0.6 to 1.15 for eight in ten. Most bulk selenides read about 0.7, as did Ge₂Sb₂Te₅, the best-measured film, while one laboratory's films and two Te-rich glasses mostly read high. It followed the changes among bulk Ge–Ga–Se glasses, but among like tellurides it did worse than assuming none. Other temperatures are unchecked, and many such glasses soften or crystallise below 600 K.", "at_300_k_w_per_m_k": 0.142, "along_x_y_and_z_at_300_k_w_per_m_k": [0.141, 0.142, 0.143], "by_temperature_w_per_m_k": {"100 K": 0.125, "150 K": 0.135, "200 K": 0.139, "250 K": 0.141, "300 K": 0.142, "400 K": 0.144, "500 K": 0.144, "600 K": 0.145}}, "dielectric_response": {"method": "Perturbation theory in r²SCAN+rVV10 by our DFT code, on one shifted k-point, with the ions' part from the harmonic modes at Γ. One soft mode can dominate that part in a cell.", "known_error": "These weren't checked against measurements, and defect levels in a quenched cell's gap can inflate them. In 99 chalcogenide cells the electronic constant was a median 6% above that of a method in VASP, and the static one 9%. In this cell, the program warned that the k-points may be too few for this response.", "electronic_dielectric_constant": 8.58, "static_dielectric_constant": 12.5, "mean_born_charges_e": {"As": 1.7, "Se": -1.1}}, "run_times": ["r²SCAN+rVV10 relaxation, perturbation theory with a field and Allen–Feldman sums in our DFT code (102 atoms): 1,028 s on 16 vCPUs (AMD EPYC)."]}